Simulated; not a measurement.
{"formula": "LaScGe2O7", "space_group": "C2", "property": "piezoelectric response", "method": {"name": "r²SCAN, from the Berry phases and stresses of strained cells, the Born charges and the vibrations at Γ, at 0 K", "program": "dft", "known_error": "In our tests of r²SCAN on three crystals like wurtzite, d₃₃ was 2 to 20% from the measured one, and a soft crystal's coefficients, or those whose electrons' and atoms' parts largely cancel, can be much further off."}, "notes": ["The coefficients are the independent ones of one domain, in Voigt's notation, with x along a and y in the plane of a and b. e is for a held strain, and d for a free crystal. Both change sign in the inverted crystal.", "The remaining notes are on the crystal's structure and ground state.", "The gap in r²SCAN is typically 20 to 30% too narrow, by our tests."], "values": {"largest_longitudinal_e_C_per_m2": 1.07, "largest_longitudinal_d_pC_per_N": 12.3, "largest_shear_d_pC_per_N": 27.1, "size_of_hydrostatic_d_pC_per_N": 4.4, "largest_longitudinal_g_mV_m_per_N": 95.5, "largest_thickness_coupling_k2_percent": 5.7, "largest_shear_thickness_coupling_k2_percent": 15.3, "largest_clamped_film_e31f_C_per_m2": 1.05, "largest_harvesting_figure_GPa": 8.1, "e_C_per_m2": {"e14": 0.33, "e16": 0.17, "e21": -0.2, "e22": -0.5, "e23": -0.49, "e25": 0.13, "e34": -0.87, "e36": 0.35}, "d_pC_per_N": {"d14": 5.4, "d16": 1.3, "d21": 1.2, "d22": -4.1, "d23": -1.5, "d25": 4.4, "d34": -22.3, "d36": 17.9}, "elastic_constants_GPa": {"C11": 259, "C12": 83.6, "C13": 105, "C22": 152, "C23": 104, "C33": 184, "C44": 56.2, "C55": 72.3, "C66": 46.4, "C15": -1.6, "C25": 39.5, "C35": 18.9, "C46": 21.4}}, "structure": {"cell": {"a": 7.082, "b": 8.912, "c": 4.857, "beta": 100.08}, "sites": [["La", "2a", 0, 0, 0], ["Sc", "2a", 0, 0.5963, 0], ["Ge", "4c", 0.2228, 0.2788, 0.4229], ["O", "2b", 0, 0.2075, 0.5], ["O", "4c", 0.115, 0.7853, 0.2654], ["O", "4c", 0.1969, 0.4443, 0.228], ["O", "4c", 0.2242, 0.6298, 0.7859]], "relaxed_in": "r²SCAN", "starting_structure": "a calculated one from the Alexandria database"}, "ground_state": {"method": "r²SCAN", "program": "dft", "energy_above_hull_meV_per_atom": 10, "magnetic_order": "none"}, "notes_on_the_results": {"notes": ["The longitudinal e is largest in size along (x, y, z) = (−0.22, 0.65, 0.73), at −1.07 C/m². Of that, +0.05 comes from the electrons with the atoms held, and −1.12 from the atoms' shifts, to which the vibration at 82 cm⁻¹ (61% La, 16% O, 12% Sc and 12% Ge, by kinetic energy) gives −0.71.", "A plate's most nearly longitudinal thickness vibration has a coupling k² of up to 5.7%, with the plate's normal along (x, y, z) = (−0.31, 0.70, 0.65). Along it, the static permittivity with the cell held is 12.7, and the stiffness against stretching is 157 GPa. A shear thickness vibration's k² is up to 15.3%, with the normal along (x, y, z) = (−0.42, 0.00, 0.91). Its motion is along (x, y, z) = (0.00, 1.00, 0.00), with an e of 0.95 C/m² in size and a stiffness at zero field of 38.1 GPa. The static permittivity along that normal is 14.7.", "In a film that its substrate holds in the plane, the transverse coefficient e₃₁,f, which is the charge on its faces for a stretch in the plane, is up to 1.05 C/m² in size, with the film's normal along (x, y, z) = (−0.60, 0.42, 0.68). With that normal, e₃₁,f is +1.05 C/m² for a stretch along (x, y, z) = (−0.25, 0.72, −0.65), against +0.43 for one across that. Of the +1.05, −0.08 comes from the electrons with the atoms held, and +1.13 from the atoms' shifts, to which the vibration at 82 cm⁻¹ (61% La, 16% O, 12% Sc and 12% Ge, by kinetic energy) gives +1.21. The harvesting figure e₃₁,f²/ε is up to 8.1 GPa, with the normal along (x, y, z) = (−0.56, 0.46, 0.69), where e₃₁,f is 1.04 C/m² in size and the film's relative permittivity is 15.3.", "In size, the largest longitudinal d is 12.3 pC/N, along (x, y, z) = (−0.31, 0.62, 0.72). The largest voltage coefficient g of a plate with electrodes on its faces, which is d over the free crystal's permittivity, both along its normal, is 95.5 mV m/N, along (x, y, z) = (−0.26, 0.70, 0.67). The largest shear coefficient of any cut is 27.1 pC/N in size, with the field along (x, y, z) = (−0.38, 0.00, 0.93), and the shear in a plane that contains the field. The hydrostatic coefficient, which is the polarisation that an equal pressure on all sides gives, is 4.4 pC/N in size. For a field along the polar axis, in whichever sense gives the larger result, the least of the three principal strain coefficients is −2.4 pC/N."]}, "run_times": {"this_property": ["r²SCAN DFPT Γ-point phonons, permittivity and Born charges with their ground state (11 atoms, 75 k-points, further k-points of its own for the field's response): 29 s on 16 vCPUs (AMD EPYC).", "r²SCAN single point with Berry-phase polarisation, 9 runs (11 atoms, 5×5×5 k-mesh): 15 to 28 s each on 4 vCPUs (AMD EPYC), summing to 3.5 min.", "Together these used 22 vCPU-minutes."]}}